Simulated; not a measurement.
{"material": "amorphous SiO₂/largely crystalline HfO₂ with an oxide layer of 50% La and 50% Th", "family": "dipole layers between amorphous silica and largely crystalline hafnia", "design": {"dopant": "Th", "codopant": "La", "share": 50}, "added_cations_1e14_per_cm2": {"La": 3.63, "Th": 3.63}, "method": "Learned potentials made this structure. NEP89 quenched the two films, and PET-MAD relaxed them, and then, with every mass set to 25 u, melted the middle of the stack at 5000 K, held it at 3200 K for 4.5 ps, cooled it to 1400 K in 9 ps and then to 100 K, and relaxed it. r²SCAN at 500 eV (PAW, Γ point, dipole correction) then relaxed it for up to 12 steps, towards 0.12 eV/Å. Atoms tagged 0 stayed where the potentials put them, and those tagged 2 moved as one body. The undoped stacks' and crystalline oxides' values were calculated beforehand in the DFT code, with the same PAW files. A threshold shift is the vacuum step of a blank, which is the same stack with a layer of HfO₂, less this stack's.", "check_against_measurements": "This method missed its check: for six elements, differences between mean shifts were 0.32 V off, where 0.25 was allowed and predicting no change gives 0.44. That supports a large change's direction, and not its size. The other quantities are unchecked. No measured shift was compared for Th.", "limits": "There is no silicon channel, gate metal or fixed charge, and the layer was put at the interface by hand. The potentials have no explicit long-range electrostatics. PET-MAD's energies favour large dipoles more than r²SCAN's do, so it probably exaggerates differences between layers. The slab's free faces can set its gap. The melt's height is fixed by an assumed volume for each oxide, which the added thickness mostly repeats.", "note": "This is one small glass. Its step scatters from glass to glass by 0.6 to 1.2 V, depending on the layer, so only the mean of many is a prediction. A state's shares are as the DFT code divides it among the atoms, and another division would give other shares.", "zero_of_the_shifts": "The blank only adds HfO₂ to HfO₂, which should shift nothing, yet its vacuum step lies 0.26 ± 0.05 V from that of the stack with no layer, for an unknown cause. So the zero of these shifts is unsure by about that much, and those from the blank were mostly more negative than the measured ones.", "threshold_shift_of_all_cells_V": {"mean": -0.472, "standard_error": 0.069, "cells": 128, "mean_from_the_stack_with_no_layer": -0.207}, "r2SCAN": {"vacuum_step_hafnia_less_silica_eV": -1.835, "slab_gap_eV": 3.618, "highest_filled_state_shares": {"Si": 0.03, "O": 0.94, "Hf": 0.0, "La": 0.0, "Th": 0.02}, "lowest_empty_state_shares": {"Si": 0.0, "O": 0.47, "Hf": 0.53, "La": 0.0, "Th": 0.0}, "threshold_shift_V": 0.295, "largest_force_left_eV_per_angstrom": 0.501, "dopants": {"La": {"effective_coordination_number": 5.97, "oxygen_bond_angstrom": 2.478, "share_of_its_oxygens_on_Si": 0.41, "share_of_its_oxygens_on_Hf": 0.68}, "Th": {"effective_coordination_number": 5.73, "oxygen_bond_angstrom": 2.343, "share_of_its_oxygens_on_Si": 0.5, "share_of_its_oxygens_on_Hf": 0.45}}, "Si_O_Si_bridges": 41, "oxygens_on_one_Si": 14, "O_O_bonds": 0}, "structure_from_the_learned_potentials": {"cell_angstrom": [10.5, 10.5, 30.0], "elements": "Si O Si O O O O Si Si Si O Si Si O O O O O Si O O O Si Si O O Si O O Si Si O Si O O O O O Si O O Si O O O O O Si Si O O O O Si Si O O O O O O Si Si O O O O Si O Si O O O Hf Hf O Hf Hf O Hf Hf O O O O O O O O O Hf Hf Hf O O O O O O O Hf Hf Hf Hf O O O O Hf O O O Hf O O Hf O O O O O Hf O O O O O Hf O O O O Hf O Hf Hf Hf Hf O O O O O Hf O La O Th O La La O O Th O O O Th O O La O O O O Th", "tags": "1111100100001101100111010101011000010011100001010010110000011100101110112221112112112111112221111212111212121111121222121121221211121111121112211111111111111111111111", "positions_angstrom": [[6.234, 7.242, 9.463], [9.143, 6.046, 15.835], [9.658, 0.579, 11.723], [6.763, 5.612, 17.015], [9.69, 0.184, 10.122], [4.228, 0.771, 6.086], [3.615, 0.023, 8.44], [10.24, 6.12, 10.231], [8.544, 1.323, 6.202], [1.654, 8.799, 6.706], [7.317, 7.693, 6.183], [6.32, 3.353, 6.238], [6.04, 6.063, 13.306], [5.123, 1.416, 10.025], [10.498, 6.438, 8.627], [6.772, 6.431, 10.736], [8.977, 5.078, 10.473], [3.289, 8.769, 6.537], [4.272, 9.977, 7.056], [6.04, 8.847, 9.75], [4.393, 9.308, 14.038], [6.963, 4.859, 12.489], [1.027, 1.058, 5.917], [5.739, 2.8, 9.306], [3.034, 5.487, 8.103], [7.265, 0.542, 9.82], [7.544, 6.204, 6.826], [9.82, 7.594, 10.861], [8.376, 9.32, 8.066], [7.578, 6.567, 16.038], [7.435, 4.962, 10.887], [3.107, 3.1, 7.212], [0.102, 6.146, 7.047], [7.594, 2.522, 5.653], [7.888, 10.376, 5.786], [1.0, 5.783, 14.957], [9.104, 5.886, 6.519], [1.35, 9.315, 8.248], [5.772, 9.144, 13.21], [8.274, 1.108, 12.327], [0.233, 1.738, 12.127], [2.081, 4.222, 7.747], [1.308, 1.248, 7.523], [0.946, 4.78, 6.74], [2.177, 1.953, 5.139], [7.006, 9.54, 14.182], [8.712, 1.345, 7.846], [5.901, 10.422, 10.353], [7.343, 9.203, 6.786], [6.665, 4.953, 6.245], [9.547, 4.288, 13.889], [1.139, 9.95, 5.659], [5.661, 10.151, 11.91], [3.922, 5.388, 9.441], [8.544, 0.18, 8.97], [5.803, 9.532, 7.178], [6.145, 2.661, 7.716], [0.892, 7.412, 6.398], [7.179, 6.339, 8.404], [6.9, 3.578, 10.19], [1.512, 3.645, 9.158], [9.97, 5.756, 14.412], [2.012, 0.276, 8.634], [4.918, 3.121, 5.401], [3.426, 5.354, 10.961], [10.025, 1.533, 5.557], [1.9, 0.82, 10.113], [10.426, 8.06, 12.281], [4.524, 3.854, 9.41], [3.613, 2.255, 5.912], [4.757, 6.737, 9.175], [6.987, 6.281, 14.578], [1.978, 9.675, 23.012], [8.984, 8.003, 24.142], [0.245, 5.567, 22.534], [0.302, 6.452, 20.606], [8.987, 2.643, 21.922], [1.545, 9.718, 17.052], [8.994, 4.577, 23.04], [3.718, 5.564, 18.714], [5.523, 8.036, 20.331], [7.235, 6.758, 24.27], [3.424, 9.612, 16.515], [7.309, 1.136, 21.758], [5.482, 1.611, 23.716], [3.756, 8.93, 20.735], [7.464, 8.999, 20.294], [2.551, 2.173, 15.864], [8.94, 6.507, 18.638], [5.192, 7.048, 18.696], [3.725, 0.276, 23.549], [7.226, 0.275, 23.561], [5.482, 8.012, 24.136], [5.802, 7.575, 12.721], [3.754, 3.638, 21.502], [3.691, 1.666, 18.106], [5.438, 9.854, 19.046], [3.737, 9.198, 24.852], [0.013, 9.024, 20.259], [8.985, 1.607, 23.732], [0.359, 0.52, 19.809], [3.332, 0.418, 14.711], [3.815, 0.49, 19.73], [3.745, 5.57, 22.532], [3.519, 6.255, 20.626], [1.984, 1.611, 23.714], [7.209, 6.339, 20.596], [1.973, 7.104, 22.336], [7.169, 5.125, 18.892], [3.67, 1.111, 21.701], [0.234, 8.294, 16.77], [1.724, 4.548, 18.877], [1.982, 2.712, 21.933], [5.495, 4.584, 23.029], [1.238, 10.464, 15.172], [0.224, 0.273, 23.559], [5.475, 7.104, 22.33], [3.734, 6.756, 24.273], [5.572, 1.698, 20.054], [0.23, 9.193, 24.861], [7.631, 8.127, 16.404], [7.164, 0.49, 19.713], [7.224, 9.196, 24.861], [7.411, 3.001, 16.012], [1.994, 4.581, 23.031], [0.235, 6.752, 24.279], [7.268, 3.692, 21.379], [7.25, 5.568, 22.532], [0.207, 3.652, 21.504], [7.599, 0.685, 17.714], [9.312, 1.41, 15.193], [5.484, 9.676, 23.0], [8.858, 2.266, 17.146], [2.07, 9.858, 19.134], [1.962, 2.816, 17.825], [9.056, 7.583, 20.335], [5.502, 2.68, 21.906], [1.981, 8.007, 24.141], [1.88, 1.922, 19.899], [0.204, 3.438, 16.802], [0.275, 1.141, 21.765], [8.988, 7.1, 22.334], [8.978, 9.671, 23.015], [1.992, 7.906, 20.351], [2.718, 1.458, 13.168], [7.701, 2.69, 13.77], [5.128, 1.121, 15.386], [0.419, 5.942, 17.552], [3.314, 4.426, 17.057], [9.254, 9.5, 15.028], [5.103, 3.045, 16.698], [9.69, 7.156, 13.515], [1.897, 3.92, 13.043], [2.54, 6.035, 12.899], [4.634, 5.414, 13.684], [0.424, 0.944, 17.773], [9.918, 9.618, 12.557], [2.141, 2.761, 11.08], [8.389, 3.671, 18.506], [9.038, 1.417, 19.895], [5.759, 9.634, 16.561], [5.33, 4.325, 18.939], [2.2, 7.15, 18.478], [1.488, 7.991, 12.558], [0.887, 5.582, 11.202], [0.85, 2.488, 14.446]]}, "structure_after_r2SCAN": {"cell_angstrom": [10.5, 10.5, 30.0], "elements": "Si O Si O O O O Si Si Si O Si Si O O O O O Si O O O Si Si O O Si O O Si Si O Si O O O O O Si O O Si O O O O O Si Si O O O O Si Si O O O O O O Si Si O O O O Si O Si O O O Hf Hf O Hf Hf O Hf Hf O O O O O O O O O Hf Hf Hf O O O O O O O Hf Hf Hf Hf O O O O Hf O O O Hf O O Hf O O O O O Hf O O O O O Hf O O O O Hf O Hf Hf Hf Hf O O O O O Hf O La O Th O La La O O Th O O O Th O O La O O O O Th", "tags": "1111100100001101100111010101011000010011100001010010110000011100101110112221112112112111112221111212111212121111121222121121221211121111121112211111111111111111111111", "positions_angstrom": [[6.243, 7.27, 9.452], [9.02, 6.313, 15.703], [9.74, 0.718, 11.649], [6.553, 6.031, 16.795], [9.728, 0.292, 10.068], [4.228, 0.771, 6.086], [3.615, 0.023, 8.44], [10.221, 6.222, 10.226], [8.544, 1.323, 6.202], [1.654, 8.799, 6.706], [7.317, 7.693, 6.183], [6.32, 3.353, 6.238], [5.929, 6.123, 13.276], [5.162, 1.458, 9.982], [10.498, 6.438, 8.627], [6.821, 6.575, 10.78], [8.973, 5.172, 10.526], [3.289, 8.769, 6.537], [4.272, 9.977, 7.056], [6.003, 8.867, 9.682], [4.327, 9.607, 14.169], [6.816, 4.904, 12.449], [1.027, 1.058, 5.917], [5.747, 2.856, 9.292], [3.034, 5.487, 8.103], [7.286, 0.483, 9.878], [7.544, 6.204, 6.826], [9.806, 7.731, 10.77], [8.376, 9.32, 8.066], [7.48, 6.911, 15.832], [7.42, 5.055, 10.896], [3.107, 3.1, 7.212], [0.102, 6.146, 7.047], [7.594, 2.522, 5.653], [7.888, 10.376, 5.786], [0.884, 6.0, 14.837], [9.104, 5.886, 6.519], [1.35, 9.315, 8.248], [5.54, 9.221, 13.159], [8.362, 1.232, 12.292], [0.329, 1.846, 12.071], [2.081, 4.222, 7.747], [1.308, 1.248, 7.523], [0.946, 4.78, 6.74], [2.177, 1.953, 5.139], [6.879, 9.684, 13.953], [8.712, 1.345, 7.846], [5.854, 10.423, 10.289], [7.343, 9.203, 6.786], [6.665, 4.953, 6.245], [9.448, 4.524, 13.759], [1.139, 9.95, 5.659], [5.425, 10.139, 11.804], [3.927, 5.409, 9.435], [8.544, 0.18, 8.97], [5.803, 9.532, 7.178], [6.145, 2.661, 7.716], [0.892, 7.412, 6.398], [7.179, 6.339, 8.404], [6.893, 3.682, 10.153], [1.494, 3.677, 9.147], [9.855, 5.984, 14.283], [2.012, 0.276, 8.634], [4.918, 3.121, 5.401], [3.464, 5.426, 10.97], [10.025, 1.533, 5.557], [1.914, 0.819, 10.106], [10.454, 8.203, 12.176], [4.47, 3.839, 9.446], [3.613, 2.255, 5.912], [4.785, 6.729, 9.154], [6.998, 6.621, 14.334], [1.792, 10.387, 22.662], [8.798, 8.715, 23.792], [0.059, 6.279, 22.184], [0.116, 7.106, 20.243], [8.814, 3.344, 21.576], [1.388, 10.104, 16.827], [8.808, 5.289, 22.689], [3.617, 6.28, 18.366], [5.268, 8.69, 19.99], [7.049, 7.47, 23.92], [3.342, 10.307, 16.514], [7.185, 1.862, 21.428], [5.296, 2.323, 23.366], [3.565, 9.624, 20.472], [7.273, 9.638, 20.009], [2.496, 2.726, 15.563], [8.709, 7.06, 18.376], [4.968, 7.862, 18.231], [3.539, 0.988, 23.199], [7.04, 0.987, 23.211], [5.296, 8.724, 23.786], [5.344, 7.599, 12.754], [3.558, 4.353, 21.169], [3.681, 2.44, 17.823], [5.244, 10.506, 18.815], [3.551, 9.91, 24.502], [-0.175, 9.662, 19.962], [8.799, 2.319, 23.382], [0.169, 1.133, 19.446], [3.32, 0.906, 14.599], [3.646, 1.2, 19.37], [3.559, 6.282, 22.182], [3.467, 7.024, 20.274], [1.798, 2.323, 23.364], [6.989, 7.021, 20.272], [1.787, 7.816, 21.985], [7.059, 5.621, 18.704], [3.449, 1.832, 21.348], [0.105, 8.637, 16.413], [1.712, 5.231, 18.656], [1.79, 3.409, 21.556], [5.309, 5.296, 22.679], [1.207, 10.917, 14.982], [0.038, 0.985, 23.209], [5.289, 7.815, 21.98], [3.548, 7.468, 23.923], [5.413, 2.355, 19.781], [0.044, 9.905, 24.511], [7.539, 8.468, 16.2], [6.972, 1.101, 19.426], [7.038, 9.908, 24.511], [7.318, 3.455, 15.816], [1.808, 5.293, 22.681], [0.049, 7.464, 23.929], [7.092, 4.42, 20.973], [7.064, 6.28, 22.182], [0.019, 4.364, 21.147], [7.361, 1.127, 17.452], [9.08, 1.702, 15.063], [5.298, 10.388, 22.65], [8.715, 2.658, 17.0], [1.904, 10.525, 18.892], [2.0, 3.541, 17.495], [8.838, 8.249, 19.991], [5.303, 3.392, 21.545], [1.795, 8.719, 23.791], [1.668, 2.583, 19.484], [0.115, 3.746, 16.674], [0.053, 1.856, 21.412], [8.802, 7.812, 21.984], [8.792, 10.383, 22.665], [1.82, 8.632, 20.032], [3.031, 1.614, 12.845], [7.187, 2.505, 13.71], [5.187, 1.69, 15.018], [0.238, 6.483, 17.401], [3.158, 5.15, 16.721], [9.124, 9.791, 14.798], [4.996, 3.82, 16.162], [9.637, 7.375, 13.392], [1.882, 4.018, 12.94], [2.488, 6.124, 12.86], [4.696, 5.311, 13.904], [-0.024, 1.082, 17.439], [9.996, 9.765, 12.458], [2.326, 2.772, 11.011], [8.296, 4.238, 18.237], [8.848, 2.047, 19.457], [5.663, 9.999, 16.398], [5.134, 5.033, 18.73], [2.008, 7.89, 18.157], [1.516, 8.099, 12.451], [0.891, 5.775, 11.206], [0.57, 2.831, 14.288]]}, "run_times": ["melt and quench of 2 cells with the learned potential PET-MAD, 64 runs (166 atoms): 2,621 to 6,286 s each on 4 vCPUs (AMD EPYC, Intel Xeon).", "r²SCAN relaxation, 128 runs (166 atoms): 142 to 2,035 s each on 16 vCPUs (AMD EPYC, Intel Xeon).", "HSE06 single point, 4 runs (166 atoms): 445 to 639 s each on 16 vCPUs (AMD EPYC)."]}